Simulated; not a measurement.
{"formula": "Ni12CuGa3", "space_group": "P4/mmm", "property": "plasma frequency and Fermi velocity", "method": {"name": "r²SCAN", "program": "The DFT code and BoltzTraP2 26.3.1", "known_error": "In our tests on 28 metals, its plasma frequencies missed the measured ones by 13% in the median and were mostly too high, most of all in the magnets Fe and FeSn, at 1.7 and 2.6 times the measured."}, "notes": ["BoltzTraP2 interpolated the bands from 784 irreducible k-points. The sums over the Fermi surface are at 300 K, without spin–orbit coupling. The plasma frequency is Drude's, unscreened. All electrons are taken to have one mean free path λ, which isn't calculated. Correlations that make electrons heavier are left out.", "These are the figures of the magnetic order that is given, and can change much with that order.", "The remaining notes are on the crystal's structure and ground state.", "r²SCAN can give a metal moments that are too large, or that the real one lacks, and can choose the wrong order."], "structure": {"cell": {"a": 3.531, "c": 14.101}, "sites": [["Ni", "1a", 0, 0, 0], ["Ni", "1b", 0, 0, 0.5], ["Ni", "2g", 0, 0, 0.2486], ["Ni", "4i", 0, 0.5, 0.1229], ["Ni", "4i", 0, 0.5, 0.3739], ["Cu", "1c", 0.5, 0.5, 0], ["Ga", "1d", 0.5, 0.5, 0.5], ["Ga", "2h", 0.5, 0.5, 0.248]], "relaxed_in": "r²SCAN", "starting_structure": "a calculated one from the Alexandria database"}, "values": {"plasma_frequency_eV": 3.75, "rms_fermi_velocity_1e5_m_per_s": 3.08, "resistivity_times_mean_free_path_1e-16_ohm_m2": 12.9, "lowest_plasma_frequency_eV": 3.28, "highest_plasma_frequency_eV": 3.97, "resistivity_times_mean_free_path_along_best_axis_1e-16_ohm_m2": 11.4, "resistivity_times_mean_free_path_along_worst_axis_1e-16_ohm_m2": 18.0, "spin_polarisation_of_current_percent": 35}, "ground_state": {"method": "r²SCAN", "program": "dft", "energy_above_hull_meV_per_atom": 20, "magnetic_order": "ferromagnetic"}, "notes_on_the_results": {"notes": ["The plasma frequency is 3.97 eV in the ab plane and 3.28 along c, with a root mean square of 3.75.", "The resistivity times λ is 11.4 × 10⁻¹⁶ Ω m² in the ab plane and 18.0 along c, with a harmonic mean of 12.9.", "The mean plasma frequency is 3.09 eV for the majority spin and 2.14 eV for the minority spin, which add in squares. In these sums the two spins have 0.13 and 0.49 states per eV and atom, with root-mean-square velocities of 5.51 and 1.97 × 10⁵ m/s. With one relaxation time, the current's spin polarisation is 35%, in favour of the majority spin."]}, "run_times": {"this_property": ["r²SCAN single point with band energies, 13 runs (16 atoms, 1,176 k-points, spin-polarised): from 44 s (bands at 128 k-points) to 2.0 min (bands at 154 k-points) on 16 vCPUs, summing to 15 min.", "BoltzTraP2, band interpolation and Boltzmann transport, 4 runs (16 atoms): from 8 s (33 bands, 57 irreducible k-points) to 22 s (33 bands, 784 irreducible k-points) on 4 vCPUs (AMD EPYC), summing to 55 s.", "Together these used 4.0 vCPU-hours."]}}